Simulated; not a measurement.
{"material": "amorphous Mg₀.₆Al₀.₄O₁.₂ on 4H-SiC", "family": "amorphous insulators on GaN and silicon carbide", "design": {"channel": "4H-SiC", "host": "Mg", "guest": "Al", "share": 0.4, "nitrogen": 0}, "what": "one periodic stack of amorphous Mg₀.₆Al₀.₄O₁.₂ and 4H-SiC(0001), with two interfaces", "formula": "Al22Mg33C120H24O78Si120", "method": "Quenched from the melt with the learned potential PET-MAD, and partly relaxed in r²SCAN with the channel's inner planes held. The barriers use this stack's line-up, HSE06 edges for the channel, and dielectric-dependent PBE0 edges for the vibrating glass. The channel is two mirrored halves, whose backs are capped with hydrogen and face each other across a gap.", "check_against_measurements": {"summary": "Barriers for holes were compared with 18 photoemission values from three groups, mostly of simple oxides on GaN. A change of insulator within one group's values was 0.63 eV off, against 1.03 eV for predicting no change, but among the metal oxides alone it was hardly better than predicting no change. Barriers for electrons failed the same check (1.6 eV off, no better than no change), and oxynitrides, the interface's own dipole and the other properties are unchecked.", "properties": {"barrier for holes": {"bar": "missed, with an error in a change of 0.63 eV, where 0.5 was allowed and predicting no change gives 1.03", "least_change_taken_as_resolved": "0.65 eV"}}, "failed": {"barrier for electrons": "an error in a change of 1.63 eV, against a bar of 0.50 and 1.60 for predicting no change"}}, "known_limit": "Against 12 measured cases on GaN and SiC, ten of this method's conduction edges were within about 0.8 eV, as often high as low. MgO's was about 3 eV too low, and that of an oxide of Al and Ti 1.5 eV too high. So a change in the barrier for electrons between insulators was no better than predicting none.", "caveats": ["By our own rule, a cell is partly crystallised if its cations' strongest Bragg peak is over half a perfect crystal's. Glassy ones have 0.15 to 0.4 of it, and some lie between.", "The hybrid's gaps of these glasses can miss those of real films by about 2 eV either way. Silica's is 9.9 eV against a measured 8.9 (Afanas'ev and Stesmans, 2000), and MgO's barriers on GaN are 2.3 eV for holes and 0.1 for electrons, against a measured 1.2 and 2.8 (Supardan and colleagues, 2019)."], "why_null": "On GaN, this method put the conduction edge about 3 eV too low for MgO, and 1.5 eV too high for an oxide of Al and Ti, so it gives no barrier for electrons for insulators like those.", "quench_ps": 13.8, "partly_crystallised": false, "strongest_bragg_peak_of_the_cations": 0.25, "barriers_ev": {"electrons": null, "holes": 2.327}, "r2scan_gap_at_one_k_point_ev": 3.028, "largest_force_left_ev_angstrom": 0.132, "structure_from_learned_potential": {"lattice_angstrom": [[9.228, 5.328, 0.0], [-9.228, 5.328, 0.0], [0.0, 0.0, 45.43]], "sites_fractional": [["Si", 0.9997, 0.5009, 0.6011], ["Si", 0.1695, 0.8339, 0.6026], ["Si", 0.0046, 0.0001, 0.6048], ["Si", 0.1687, 0.3334, 0.6015], ["Si", 0.3374, 0.6694, 0.602], ["Si", 0.3336, 0.1673, 0.6051], ["Si", 0.501, 0.5047, 0.6038], ["Si", 0.6674, 0.8329, 0.6034], ["Si", 0.5018, 0.0009, 0.6034], ["Si", 0.6654, 0.3314, 0.605], ["Si", 0.8339, 0.6657, 0.6039], ["Si", 0.8312, 0.1635, 0.6024], ["C", 0.1688, 0.6671, 0.5889], ["C", 0.3355, 0.0025, 0.59], ["C", 0.1685, 0.1661, 0.5897], ["C", 0.3344, 0.5014, 0.589], ["C", 0.5034, 0.8359, 0.5888], ["C", 0.4999, 0.3349, 0.591], ["C", 0.6687, 0.6679, 0.5898], ["C", 0.8354, 0.9988, 0.5904], ["C", 0.6667, 0.1668, 0.5898], ["C", 0.8312, 0.4988, 0.5897], ["C", 0.0011, 0.8324, 0.5899], ["C", 0.9991, 0.3316, 0.589], ["Si", 0.167, 0.6668, 0.5474], ["Si", 0.3337, 0.0008, 0.548], ["Si", 0.1672, 0.1662, 0.548], ["Si", 0.3337, 0.5003, 0.5475], ["Si", 0.5008, 0.834, 0.5475], ["Si", 0.4999, 0.3336, 0.5485], ["Si", 0.6671, 0.6669, 0.5479], ["Si", 0.8337, 0.9996, 0.5481], ["Si", 0.6662, 0.1667, 0.5479], ["Si", 0.8323, 0.4997, 0.5479], ["Si", 1.0, 0.8332, 0.5481], ["Si", 0.9994, 0.3327, 0.5474], ["C", 0.1667, 0.5, 0.5341], ["C", 0.3333, 0.8333, 0.5341], ["C", 0.1667, 1.0, 0.5341], ["C", 0.3333, 0.3333, 0.5341], ["C", 0.5, 0.6667, 0.5341], ["C", 0.5, 0.1667, 0.5341], ["C", 0.6667, 0.5, 0.5341], ["C", 0.8333, 0.8333, 0.5341], ["C", 0.6667, 1.0, 0.5341], ["C", 0.8333, 0.3333, 0.5341], ["C", 0.0, 0.6667, 0.5341], ["C", 0.0, 0.1667, 0.5341], ["Si", 0.1667, 0.5, 0.4924], ["Si", 0.3333, 0.8333, 0.4924], ["Si", 0.1667, 1.0, 0.4924], ["Si", 0.3333, 0.3333, 0.4924], ["Si", 0.5, 0.6667, 0.4924], ["Si", 0.5, 0.1667, 0.4924], ["Si", 0.6667, 0.5, 0.4924], ["Si", 0.8333, 0.8333, 0.4924], ["Si", 0.6667, 1.0, 0.4924], ["Si", 0.8333, 0.3333, 0.4924], ["Si", 0.0, 0.6667, 0.4924], ["Si", 0.0, 0.1667, 0.4924], ["C", 0.1667, 0.6667, 0.4785], ["C", 0.3333, 0.0, 0.4785], ["C", 0.1667, 0.1667, 0.4785], ["C", 0.3333, 0.5, 0.4785], ["C", 0.5, 0.8333, 0.4785], ["C", 0.5, 0.3333, 0.4785], ["C", 0.6667, 0.6667, 0.4785], ["C", 0.8333, 0.0, 0.4785], ["C", 0.6667, 0.1667, 0.4785], ["C", 0.8333, 0.5, 0.4785], ["C", 0.0, 0.8333, 0.4785], ["C", 0.0, 0.3333, 0.4785], ["Si", 0.1667, 0.6667, 0.4369], ["Si", 0.3333, 0.0, 0.4369], ["Si", 0.1667, 0.1667, 0.4369], ["Si", 0.3333, 0.5, 0.4369], ["Si", 0.5, 0.8333, 0.4369], ["Si", 0.5, 0.3333, 0.4369], ["Si", 0.6667, 0.6667, 0.4369], ["Si", 0.8333, 0.0, 0.4369], ["Si", 0.6667, 0.1667, 0.4369], ["Si", 0.8333, 0.5, 0.4369], ["Si", 0.0, 0.8333, 0.4369], ["Si", 0.0, 0.3333, 0.4369], ["C", 1.0, 0.5, 0.4232], ["C", 0.1667, 0.8333, 0.4232], ["C", 0.0, 0.0, 0.4232], ["C", 0.1667, 0.3333, 0.4232], ["C", 0.3333, 0.6667, 0.4232], ["C", 0.3333, 0.1667, 0.4232], ["C", 0.5, 0.5, 0.4232], ["C", 0.6667, 0.8333, 0.4232], ["C", 0.5, 1.0, 0.4232], ["C", 0.6667, 0.3333, 0.4232], ["C", 0.8333, 0.6667, 0.4232], ["C", 0.8333, 0.1667, 0.4232], ["Si", 1.0, 0.5, 0.3815], ["Si", 0.1667, 0.8333, 0.3815], ["Si", 0.0, 0.0, 0.3815], ["Si", 0.1667, 0.3333, 0.3815], ["Si", 0.3333, 0.6667, 0.3815], ["Si", 0.3333, 0.1667, 0.3815], ["Si", 0.5, 0.5, 0.3815], ["Si", 0.6667, 0.8333, 0.3815], ["Si", 0.5, 1.0, 0.3815], ["Si", 0.6667, 0.3333, 0.3815], ["Si", 0.8333, 0.6667, 0.3815], ["Si", 0.8333, 0.1667, 0.3815], ["C", 0.1667, 0.6667, 0.3676], ["C", 0.3333, 0.0, 0.3676], ["C", 0.1667, 0.1667, 0.3676], ["C", 0.3333, 0.5, 0.3676], ["C", 0.5, 0.8333, 0.3676], ["C", 0.5, 0.3333, 0.3676], ["C", 0.6667, 0.6667, 0.3676], ["C", 0.8333, 0.0, 0.3676], ["C", 0.6667, 0.1667, 0.3676], ["C", 0.8333, 0.5, 0.3676], ["C", 0.0, 0.8333, 0.3676], ["C", 0.0, 0.3333, 0.3676], ["H", 0.1667, 0.6667, 0.3441], ["H", 0.3333, 0.0, 0.3441], ["H", 0.1667, 0.1667, 0.3441], ["H", 0.3333, 0.5, 0.3441], ["H", 0.5, 0.8333, 0.3441], ["H", 0.5, 0.3333, 0.3441], ["H", 0.6667, 0.6667, 0.3441], ["H", 0.8333, 0.0, 0.3441], ["H", 0.6667, 0.1667, 0.3441], ["H", 0.8333, 0.5, 0.3441], ["H", 0.0, 0.8333, 0.3441], ["H", 0.0, 0.3333, 0.3441], ["Si", 0.9952, 0.501, 0.9993], ["Si", 0.1668, 0.8337, 0.0013], ["Si", 0.9952, 0.998, 0.0015], ["Si", 0.1661, 0.3357, 0.998], ["Si", 0.3304, 0.6651, 0.9998], ["Si", 0.329, 0.1675, 0.0002], ["Si", 0.4982, 0.5025, 0.9979], ["Si", 0.6663, 0.8369, 0.0008], ["Si", 0.4972, 0.003, 0.9995], ["Si", 0.6638, 0.3328, 0.0013], ["Si", 0.8307, 0.6668, 0.0003], ["Si", 0.832, 0.1702, 0.0004], ["C", 0.1638, 0.6657, 0.0134], ["C", 0.3315, 0.0021, 0.0143], ["C", 0.1624, 0.1671, 0.0132], ["C", 0.3321, 0.4999, 0.0133], ["C", 0.4973, 0.8348, 0.0131], ["C", 0.4965, 0.3343, 0.0128], ["C", 0.6645, 0.6676, 0.0134], ["C", 0.8326, 0.0028, 0.0141], ["C", 0.664, 0.1666, 0.014], ["C", 0.8307, 0.5003, 0.0142], ["C", 0.9986, 0.833, 0.014], ["C", 0.0004, 0.3368, 0.0129], ["Si", 0.1661, 0.666, 0.0554], ["Si", 0.3332, 0.0006, 0.0557], ["Si", 0.1659, 0.1671, 0.0554], ["Si", 0.3332, 0.4999, 0.055], ["Si", 0.4993, 0.8335, 0.0552], ["Si", 0.4992, 0.3337, 0.0552], ["Si", 0.6657, 0.6662, 0.0552], ["Si", 0.8334, 0.0006, 0.0558], ["Si", 0.666, 0.1665, 0.0556], ["Si", 0.8332, 0.5001, 0.0557], ["Si", 0.9997, 0.8332, 0.0558], ["Si", 0.0005, 0.3343, 0.055], ["C", 0.1667, 0.5, 0.0692], ["C", 0.3333, 0.8333, 0.0692], ["C", 0.1667, 1.0, 0.0692], ["C", 0.3333, 0.3333, 0.0692], ["C", 0.5, 0.6667, 0.0692], ["C", 0.5, 0.1667, 0.0692], ["C", 0.6667, 0.5, 0.0692], ["C", 0.8333, 0.8333, 0.0692], ["C", 0.6667, 1.0, 0.0692], ["C", 0.8333, 0.3333, 0.0692], ["C", 0.0, 0.6667, 0.0692], ["C", 0.0, 0.1667, 0.0692], ["Si", 0.1667, 0.5, 0.1108], ["Si", 0.3333, 0.8333, 0.1108], ["Si", 0.1667, 1.0, 0.1108], ["Si", 0.3333, 0.3333, 0.1108], ["Si", 0.5, 0.6667, 0.1108], ["Si", 0.5, 0.1667, 0.1108], ["Si", 0.6667, 0.5, 0.1108], ["Si", 0.8333, 0.8333, 0.1108], ["Si", 0.6667, 1.0, 0.1108], ["Si", 0.8333, 0.3333, 0.1108], ["Si", 0.0, 0.6667, 0.1108], ["Si", 0.0, 0.1667, 0.1108], ["C", 0.1667, 0.6667, 0.1247], ["C", 0.3333, 0.0, 0.1247], ["C", 0.1667, 0.1667, 0.1247], ["C", 0.3333, 0.5, 0.1247], ["C", 0.5, 0.8333, 0.1247], ["C", 0.5, 0.3333, 0.1247], ["C", 0.6667, 0.6667, 0.1247], ["C", 0.8333, 0.0, 0.1247], ["C", 0.6667, 0.1667, 0.1247], ["C", 0.8333, 0.5, 0.1247], ["C", 0.0, 0.8333, 0.1247], ["C", 0.0, 0.3333, 0.1247], ["Si", 0.1667, 0.6667, 0.1663], ["Si", 0.3333, 0.0, 0.1663], ["Si", 0.1667, 0.1667, 0.1663], ["Si", 0.3333, 0.5, 0.1663], ["Si", 0.5, 0.8333, 0.1663], ["Si", 0.5, 0.3333, 0.1663], ["Si", 0.6667, 0.6667, 0.1663], ["Si", 0.8333, 0.0, 0.1663], ["Si", 0.6667, 0.1667, 0.1663], ["Si", 0.8333, 0.5, 0.1663], ["Si", 0.0, 0.8333, 0.1663], ["Si", 0.0, 0.3333, 0.1663], ["C", 1.0, 0.5, 0.18], ["C", 0.1667, 0.8333, 0.18], ["C", 0.0, 0.0, 0.18], ["C", 0.1667, 0.3333, 0.18], ["C", 0.3333, 0.6667, 0.18], ["C", 0.3333, 0.1667, 0.18], ["C", 0.5, 0.5, 0.18], ["C", 0.6667, 0.8333, 0.18], ["C", 0.5, 1.0, 0.18], ["C", 0.6667, 0.3333, 0.18], ["C", 0.8333, 0.6667, 0.18], ["C", 0.8333, 0.1667, 0.18], ["Si", 1.0, 0.5, 0.2217], ["Si", 0.1667, 0.8333, 0.2217], ["Si", 0.0, 0.0, 0.2217], ["Si", 0.1667, 0.3333, 0.2217], ["Si", 0.3333, 0.6667, 0.2217], ["Si", 0.3333, 0.1667, 0.2217], ["Si", 0.5, 0.5, 0.2217], ["Si", 0.6667, 0.8333, 0.2217], ["Si", 0.5, 1.0, 0.2217], ["Si", 0.6667, 0.3333, 0.2217], ["Si", 0.8333, 0.6667, 0.2217], ["Si", 0.8333, 0.1667, 0.2217], ["C", 0.1667, 0.6667, 0.2356], ["C", 0.3333, 0.0, 0.2356], ["C", 0.1667, 0.1667, 0.2356], ["C", 0.3333, 0.5, 0.2356], ["C", 0.5, 0.8333, 0.2356], ["C", 0.5, 0.3333, 0.2356], ["C", 0.6667, 0.6667, 0.2356], ["C", 0.8333, 0.0, 0.2356], ["C", 0.6667, 0.1667, 0.2356], ["C", 0.8333, 0.5, 0.2356], ["C", 0.0, 0.8333, 0.2356], ["C", 0.0, 0.3333, 0.2356], ["H", 0.1667, 0.6667, 0.2591], ["H", 0.3333, 0.0, 0.2591], ["H", 0.1667, 0.1667, 0.2591], ["H", 0.3333, 0.5, 0.2591], ["H", 0.5, 0.8333, 0.2591], ["H", 0.5, 0.3333, 0.2591], ["H", 0.6667, 0.6667, 0.2591], ["H", 0.8333, 0.0, 0.2591], ["H", 0.6667, 0.1667, 0.2591], ["H", 0.8333, 0.5, 0.2591], ["H", 0.0, 0.8333, 0.2591], ["H", 0.0, 0.3333, 0.2591], ["O", 0.9977, 0.4911, 0.6373], ["Mg", 0.0186, 0.6634, 0.664], ["Mg", 0.2549, 0.1787, 0.8006], ["Al", 0.2, 0.6668, 0.7523], ["Mg", 0.7521, 0.7084, 0.8778], ["O", 0.4452, 0.4512, 0.7406], ["O", 0.7743, 0.962, 0.7978], ["O", 0.0385, 0.672, 0.7471], ["Mg", 0.5904, 0.4432, 0.829], ["O", 0.8718, 0.5406, 0.695], ["O", 0.8858, 0.0608, 0.9157], ["O", 0.5894, 0.1216, 0.7089], ["Al", 0.2916, 0.1282, 0.8911], ["O", 0.9926, 0.9784, 0.9635], ["Mg", 0.3836, 0.4838, 0.7819], ["O", 0.3077, 0.1578, 0.9635], ["O", 0.3286, 0.1678, 0.6418], ["Mg", 0.6803, 0.0008, 0.6664], ["Mg", 0.8547, 0.8411, 0.6639], ["O", 0.9807, 0.5033, 0.9623], ["O", 0.5895, 0.6361, 0.7877], ["O", 0.939, 0.3175, 0.7971], ["O", 0.1815, 0.6778, 0.9033], ["O", 0.4783, 0.8246, 0.9134], ["Mg", 0.8942, 0.9984, 0.8313], ["Mg", 0.7826, 0.0934, 0.7668], ["O", 0.6503, 0.8792, 0.746], ["Al", 0.3312, 0.8284, 0.6605], ["O", 0.6982, 0.156, 0.9084], ["O", 0.9175, 0.2322, 0.7392], ["O", 0.4888, 0.8383, 0.6844], ["Al", 0.624, 0.8113, 0.7824], ["O", 0.6721, 0.3396, 0.9648], ["O", 0.8284, 0.1717, 0.9651], ["O", 0.5128, 0.3705, 0.6868], ["Mg", 0.4703, 0.0896, 0.8428], ["O", 0.502, 0.9977, 0.6398], ["O", 0.2406, 0.5762, 0.7821], ["Mg", 0.1695, 0.998, 0.6711], ["Al", 0.7299, 0.8247, 0.7192], ["O", 0.346, 0.0403, 0.8072], ["Al", 0.5685, 0.8542, 0.8392], ["O", 0.3531, 0.8438, 0.7443], ["O", 0.5933, 0.0147, 0.8551], ["Al", 0.8287, 0.908, 0.9399], ["O", 0.2375, 0.2557, 0.8873], ["Mg", 0.1294, 0.8188, 0.8854], ["O", 0.4951, 0.5232, 0.6396], ["Mg", 0.9317, 0.6041, 0.8334], ["O", 0.3883, 0.3678, 0.819], ["Al", 0.3067, 0.2568, 0.7361], ["Mg", 0.9657, 0.5149, 0.8907], ["O", 0.4945, 0.5054, 0.9619], ["Mg", 0.9088, 0.4088, 0.7216], ["O", 0.3231, 0.6632, 0.9637], ["Al", 0.1929, 0.5216, 0.6948], ["O", 0.1796, 0.829, 0.6386], ["O", 0.1952, 0.6749, 0.6819], ["Mg", 0.3464, 0.4359, 0.8586], ["Al", 0.0001, 0.3451, 0.8336], ["O", 0.832, 0.6579, 0.9642], ["O", 0.4618, 0.2452, 0.9097], ["Mg", 0.9943, 0.1667, 0.7073], ["O", 0.1767, 0.8474, 0.9646], ["Al", 0.585, 0.22, 0.7411], ["Mg", 0.5274, 0.6826, 0.9373], ["Mg", 0.0852, 0.3617, 0.7655], ["O", 0.0831, 0.0116, 0.8222], ["Al", 0.4395, 0.9364, 0.7113], ["O", 0.6574, 0.3224, 0.6409], ["O", 0.4037, 0.1714, 0.7461], ["Mg", 0.7797, 0.3499, 0.7867], ["Al", 0.4995, 0.5076, 0.7054], ["O", 0.5784, 0.5114, 0.8703], ["Al", 0.8569, 0.2036, 0.9283], ["O", 0.7328, 0.3977, 0.747], ["O", 0.3561, 0.5214, 0.686], ["O", 0.1738, 0.3424, 0.962], ["O", 0.9994, 0.3574, 0.9113], ["O", 0.805, 0.7258, 0.7363], ["Mg", 0.6699, 0.9472, 0.8936], ["Al", 0.1598, 0.9927, 0.9507], ["O", 0.1808, 0.4518, 0.8428], ["O", 0.1701, 0.9808, 0.9136], ["Mg", 0.2655, 0.6501, 0.8225], ["Mg", 0.7059, 0.4877, 0.6671], ["O", 0.1417, 0.7475, 0.8281], ["Al", 0.8155, 0.5003, 0.9486], ["O", 0.1465, 0.5072, 0.7314], ["O", 0.0124, 0.9948, 0.6405], ["O", 0.72, 0.8528, 0.8559], ["O", 0.487, 0.8307, 0.8035], ["O", 0.0049, 0.825, 0.6892], ["O", 0.8385, 0.1703, 0.6395], ["Mg", 0.7137, 0.5707, 0.7669], ["Al", 0.3463, 0.6792, 0.8923], ["Mg", 0.3388, 0.3618, 0.9346], ["O", 0.486, 0.0091, 0.9635], ["O", 0.2005, 0.1993, 0.7023], ["O", 0.159, 0.3339, 0.6379], ["O", 0.7668, 0.5101, 0.8056], ["Al", 0.1865, 0.929, 0.8275], ["O", 0.8348, 0.6618, 0.6404], ["Al", 0.6099, 0.3822, 0.8882], ["O", 0.6301, 0.6812, 0.6912], ["Mg", 0.157, 0.4959, 0.9385], ["Mg", 0.7486, 0.2165, 0.865], ["O", 0.9319, 0.6934, 0.8721], ["Mg", 0.4388, 0.968, 0.7798], ["Mg", 0.5665, 0.1754, 0.9366], ["O", 0.7712, 0.4599, 0.9112], ["O", 0.3586, 0.6904, 0.638], ["O", 0.3352, 0.971, 0.6848], ["O", 0.3405, 0.5306, 0.9114], ["Mg", 0.4955, 0.1736, 0.6692], ["O", 0.9219, 0.1765, 0.8529], ["O", 0.7212, 0.7735, 0.9151], ["Mg", 0.0423, 0.22, 0.8878], ["O", 0.6637, 0.8292, 0.6405], ["O", 0.6033, 0.2845, 0.8559], ["O", 0.8243, 0.9717, 0.6937], ["Al", 0.4976, 0.6812, 0.6621], ["O", 0.2803, 0.0025, 0.8636], ["Mg", 0.3427, 0.8317, 0.9424], ["Al", 0.9418, 0.7007, 0.7191], ["O", 0.6275, 0.1439, 0.7729], ["Mg", 0.3187, 0.3297, 0.6641], ["O", 0.9071, 0.4217, 0.8523], ["O", 0.41, 0.7041, 0.8561], ["O", 0.2081, 0.2679, 0.7673], ["O", 0.0274, 0.3532, 0.6864], ["Al", 0.9979, 0.3334, 0.6494], ["O", 0.6797, 0.8473, 0.965]]}, "structure_after_r2scan": {"lattice_angstrom": [[9.228, 5.328, 0.0], [-9.228, 5.328, 0.0], [0.0, 0.0, 45.43]], "sites_fractional": [["Si", 1.0, 0.5001, 0.6013], ["Si", 0.1699, 0.8333, 0.6026], ["Si", 0.0049, 0.9995, 0.6048], ["Si", 0.169, 0.3328, 0.6015], ["Si", 0.3376, 0.6688, 0.6019], ["Si", 0.3339, 0.1665, 0.6049], ["Si", 0.5012, 0.504, 0.6038], ["Si", 0.6675, 0.8321, 0.6033], ["Si", 0.5017, 0.9999, 0.6034], ["Si", 0.6658, 0.3308, 0.605], ["Si", 0.8344, 0.6647, 0.6039], ["Si", 0.8311, 0.1627, 0.6026], ["C", 0.1687, 0.6663, 0.5889], ["C", 0.3356, 0.0016, 0.5898], ["C", 0.1687, 0.1657, 0.5897], ["C", 0.3344, 0.5007, 0.5889], ["C", 0.5035, 0.8351, 0.5887], ["C", 0.5004, 0.3344, 0.5909], ["C", 0.6691, 0.6672, 0.5897], ["C", 0.8355, 0.9984, 0.5904], ["C", 0.6671, 0.1662, 0.5897], ["C", 0.8319, 0.4981, 0.5896], ["C", 0.0015, 0.8319, 0.5899], ["C", 0.9994, 0.331, 0.589], ["Si", 0.1671, 0.6667, 0.5476], ["Si", 0.3338, 0.0007, 0.5481], ["Si", 0.1671, 0.166, 0.5481], ["Si", 0.3337, 0.5001, 0.5476], ["Si", 0.501, 0.834, 0.5476], ["Si", 0.4999, 0.3335, 0.5487], ["Si", 0.6671, 0.6667, 0.5481], ["Si", 0.8336, 0.9993, 0.5483], ["Si", 0.6664, 0.1665, 0.548], ["Si", 0.8323, 0.4996, 0.548], ["Si", 0.0, 0.833, 0.5482], ["Si", 0.9995, 0.3325, 0.5475], ["C", 0.1667, 0.5, 0.5341], ["C", 0.3333, 0.8333, 0.5341], ["C", 0.1667, 1.0, 0.5341], ["C", 0.3333, 0.3333, 0.5341], ["C", 0.5, 0.6667, 0.5341], ["C", 0.5, 0.1667, 0.5341], ["C", 0.6667, 0.5, 0.5341], ["C", 0.8333, 0.8333, 0.5341], ["C", 0.6667, 1.0, 0.5341], ["C", 0.8333, 0.3333, 0.5341], ["C", 0.0, 0.6667, 0.5341], ["C", 0.0, 0.1667, 0.5341], ["Si", 0.1667, 0.5, 0.4924], ["Si", 0.3333, 0.8333, 0.4924], ["Si", 0.1667, 1.0, 0.4924], ["Si", 0.3333, 0.3333, 0.4924], ["Si", 0.5, 0.6667, 0.4924], ["Si", 0.5, 0.1667, 0.4924], ["Si", 0.6667, 0.5, 0.4924], ["Si", 0.8333, 0.8333, 0.4924], ["Si", 0.6667, 1.0, 0.4924], ["Si", 0.8333, 0.3333, 0.4924], ["Si", 0.0, 0.6667, 0.4924], ["Si", 0.0, 0.1667, 0.4924], ["C", 0.1667, 0.6667, 0.4785], ["C", 0.3333, 0.0, 0.4785], ["C", 0.1667, 0.1667, 0.4785], ["C", 0.3333, 0.5, 0.4785], ["C", 0.5, 0.8333, 0.4785], ["C", 0.5, 0.3333, 0.4785], ["C", 0.6667, 0.6667, 0.4785], ["C", 0.8333, 0.0, 0.4785], ["C", 0.6667, 0.1667, 0.4785], ["C", 0.8333, 0.5, 0.4785], ["C", 0.0, 0.8333, 0.4785], ["C", 0.0, 0.3333, 0.4785], ["Si", 0.1667, 0.6667, 0.4369], ["Si", 0.3333, 0.0, 0.4369], ["Si", 0.1667, 0.1667, 0.4369], ["Si", 0.3333, 0.5, 0.4369], ["Si", 0.5, 0.8333, 0.4369], ["Si", 0.5, 0.3333, 0.4369], ["Si", 0.6667, 0.6667, 0.4369], ["Si", 0.8333, 0.0, 0.4369], ["Si", 0.6667, 0.1667, 0.4369], ["Si", 0.8333, 0.5, 0.4369], ["Si", 0.0, 0.8333, 0.4369], ["Si", 0.0, 0.3333, 0.4369], ["C", 1.0, 0.5, 0.4232], ["C", 0.1667, 0.8333, 0.4232], ["C", 0.0, 0.0, 0.4232], ["C", 0.1667, 0.3333, 0.4232], ["C", 0.3333, 0.6667, 0.4232], ["C", 0.3333, 0.1667, 0.4232], ["C", 0.5, 0.5, 0.4232], ["C", 0.6667, 0.8333, 0.4232], ["C", 0.5, 1.0, 0.4232], ["C", 0.6667, 0.3333, 0.4232], ["C", 0.8333, 0.6667, 0.4232], ["C", 0.8333, 0.1667, 0.4232], ["Si", 1.0, 0.5, 0.3815], ["Si", 0.1667, 0.8333, 0.3815], ["Si", 0.0, 0.0, 0.3815], ["Si", 0.1667, 0.3333, 0.3815], ["Si", 0.3333, 0.6667, 0.3815], ["Si", 0.3333, 0.1667, 0.3815], ["Si", 0.5, 0.5, 0.3815], ["Si", 0.6667, 0.8333, 0.3815], ["Si", 0.5, 1.0, 0.3815], ["Si", 0.6667, 0.3333, 0.3815], ["Si", 0.8333, 0.6667, 0.3815], ["Si", 0.8333, 0.1667, 0.3815], ["C", 0.1667, 0.6667, 0.3676], ["C", 0.3333, 0.0, 0.3676], ["C", 0.1667, 0.1667, 0.3676], ["C", 0.3333, 0.5, 0.3676], ["C", 0.5, 0.8333, 0.3676], ["C", 0.5, 0.3333, 0.3676], ["C", 0.6667, 0.6667, 0.3676], ["C", 0.8333, 0.0, 0.3676], ["C", 0.6667, 0.1667, 0.3676], ["C", 0.8333, 0.5, 0.3676], ["C", 0.0, 0.8333, 0.3676], ["C", 0.0, 0.3333, 0.3676], ["H", 0.1667, 0.6667, 0.3441], ["H", 0.3333, 0.0, 0.3441], ["H", 0.1667, 0.1667, 0.3441], ["H", 0.3333, 0.5, 0.3441], ["H", 0.5, 0.8333, 0.3441], ["H", 0.5, 0.3333, 0.3441], ["H", 0.6667, 0.6667, 0.3441], ["H", 0.8333, 0.0, 0.3441], ["H", 0.6667, 0.1667, 0.3441], ["H", 0.8333, 0.5, 0.3441], ["H", 0.0, 0.8333, 0.3441], ["H", 0.0, 0.3333, 0.3441], ["Si", 0.996, 0.4999, 0.9994], ["Si", 0.1669, 0.8321, 0.0014], ["Si", 0.996, 0.9965, 0.0015], ["Si", 0.166, 0.3345, 0.9983], ["Si", 0.3313, 0.6644, 0.9999], ["Si", 0.3292, 0.1666, 0.0001], ["Si", 0.4985, 0.5013, 0.9982], ["Si", 0.6674, 0.8358, 0.0006], ["Si", 0.4973, 0.0014, 0.9994], ["Si", 0.664, 0.3315, 0.0011], ["Si", 0.8308, 0.6652, 0.0001], ["Si", 0.8321, 0.169, 0.0], ["C", 0.1643, 0.6647, 0.0136], ["C", 0.3319, 0.0013, 0.0143], ["C", 0.1627, 0.166, 0.0133], ["C", 0.3324, 0.4991, 0.0135], ["C", 0.4985, 0.8338, 0.013], ["C", 0.4969, 0.3331, 0.0128], ["C", 0.6653, 0.6669, 0.0134], ["C", 0.8333, 0.002, 0.014], ["C", 0.6643, 0.1655, 0.014], ["C", 0.8308, 0.4991, 0.0143], ["C", 0.9986, 0.8314, 0.0141], ["C", 1.0, 0.3353, 0.013], ["Si", 0.166, 0.6659, 0.0553], ["Si", 0.3334, 0.0005, 0.0555], ["Si", 0.1658, 0.1668, 0.0552], ["Si", 0.3332, 0.4998, 0.055], ["Si", 0.4996, 0.8333, 0.055], ["Si", 0.4991, 0.3333, 0.055], ["Si", 0.6659, 0.6662, 0.0551], ["Si", 0.8335, 0.0005, 0.0556], ["Si", 0.666, 0.1662, 0.0554], ["Si", 0.8331, 0.4997, 0.0555], ["Si", 0.9996, 0.8327, 0.0557], ["Si", 0.0004, 0.3341, 0.0549], ["C", 0.1667, 0.5, 0.0692], ["C", 0.3333, 0.8333, 0.0692], ["C", 0.1667, 1.0, 0.0692], ["C", 0.3333, 0.3333, 0.0692], ["C", 0.5, 0.6667, 0.0692], ["C", 0.5, 0.1667, 0.0692], ["C", 0.6667, 0.5, 0.0692], ["C", 0.8333, 0.8333, 0.0692], ["C", 0.6667, 1.0, 0.0692], ["C", 0.8333, 0.3333, 0.0692], ["C", 0.0, 0.6667, 0.0692], ["C", 0.0, 0.1667, 0.0692], ["Si", 0.1667, 0.5, 0.1108], ["Si", 0.3333, 0.8333, 0.1108], ["Si", 0.1667, 1.0, 0.1108], ["Si", 0.3333, 0.3333, 0.1108], ["Si", 0.5, 0.6667, 0.1108], ["Si", 0.5, 0.1667, 0.1108], ["Si", 0.6667, 0.5, 0.1108], ["Si", 0.8333, 0.8333, 0.1108], ["Si", 0.6667, 1.0, 0.1108], ["Si", 0.8333, 0.3333, 0.1108], ["Si", 0.0, 0.6667, 0.1108], ["Si", 0.0, 0.1667, 0.1108], ["C", 0.1667, 0.6667, 0.1247], ["C", 0.3333, 0.0, 0.1247], ["C", 0.1667, 0.1667, 0.1247], ["C", 0.3333, 0.5, 0.1247], ["C", 0.5, 0.8333, 0.1247], ["C", 0.5, 0.3333, 0.1247], ["C", 0.6667, 0.6667, 0.1247], ["C", 0.8333, 0.0, 0.1247], ["C", 0.6667, 0.1667, 0.1247], ["C", 0.8333, 0.5, 0.1247], ["C", 0.0, 0.8333, 0.1247], ["C", 0.0, 0.3333, 0.1247], ["Si", 0.1667, 0.6667, 0.1663], ["Si", 0.3333, 0.0, 0.1663], ["Si", 0.1667, 0.1667, 0.1663], ["Si", 0.3333, 0.5, 0.1663], ["Si", 0.5, 0.8333, 0.1663], ["Si", 0.5, 0.3333, 0.1663], ["Si", 0.6667, 0.6667, 0.1663], ["Si", 0.8333, 0.0, 0.1663], ["Si", 0.6667, 0.1667, 0.1663], ["Si", 0.8333, 0.5, 0.1663], ["Si", 0.0, 0.8333, 0.1663], ["Si", 0.0, 0.3333, 0.1663], ["C", 1.0, 0.5, 0.18], ["C", 0.1667, 0.8333, 0.18], ["C", 0.0, 0.0, 0.18], ["C", 0.1667, 0.3333, 0.18], ["C", 0.3333, 0.6667, 0.18], ["C", 0.3333, 0.1667, 0.18], ["C", 0.5, 0.5, 0.18], ["C", 0.6667, 0.8333, 0.18], ["C", 0.5, 1.0, 0.18], ["C", 0.6667, 0.3333, 0.18], ["C", 0.8333, 0.6667, 0.18], ["C", 0.8333, 0.1667, 0.18], ["Si", 1.0, 0.5, 0.2217], ["Si", 0.1667, 0.8333, 0.2217], ["Si", 0.0, 0.0, 0.2217], ["Si", 0.1667, 0.3333, 0.2217], ["Si", 0.3333, 0.6667, 0.2217], ["Si", 0.3333, 0.1667, 0.2217], ["Si", 0.5, 0.5, 0.2217], ["Si", 0.6667, 0.8333, 0.2217], ["Si", 0.5, 1.0, 0.2217], ["Si", 0.6667, 0.3333, 0.2217], ["Si", 0.8333, 0.6667, 0.2217], ["Si", 0.8333, 0.1667, 0.2217], ["C", 0.1667, 0.6667, 0.2356], ["C", 0.3333, 0.0, 0.2356], ["C", 0.1667, 0.1667, 0.2356], ["C", 0.3333, 0.5, 0.2356], ["C", 0.5, 0.8333, 0.2356], ["C", 0.5, 0.3333, 0.2356], ["C", 0.6667, 0.6667, 0.2356], ["C", 0.8333, 0.0, 0.2356], ["C", 0.6667, 0.1667, 0.2356], ["C", 0.8333, 0.5, 0.2356], ["C", 0.0, 0.8333, 0.2356], ["C", 0.0, 0.3333, 0.2356], ["H", 0.1667, 0.6667, 0.2591], ["H", 0.3333, 0.0, 0.2591], ["H", 0.1667, 0.1667, 0.2591], ["H", 0.3333, 0.5, 0.2591], ["H", 0.5, 0.8333, 0.2591], ["H", 0.5, 0.3333, 0.2591], ["H", 0.6667, 0.6667, 0.2591], ["H", 0.8333, 0.0, 0.2591], ["H", 0.6667, 0.1667, 0.2591], ["H", 0.8333, 0.5, 0.2591], ["H", 0.0, 0.8333, 0.2591], ["H", 0.0, 0.3333, 0.2591], ["O", 0.9978, 0.4893, 0.6375], ["Mg", 0.0212, 0.6621, 0.6637], ["Mg", 0.2687, 0.1684, 0.7989], ["Al", 0.2042, 0.663, 0.7527], ["Mg", 0.7563, 0.6993, 0.8778], ["O", 0.4381, 0.4462, 0.7397], ["O", 0.7903, 0.9543, 0.796], ["O", 0.0458, 0.6752, 0.7477], ["Mg", 0.6016, 0.4351, 0.8284], ["O", 0.8768, 0.538, 0.6952], ["O", 0.8967, 0.0545, 0.9162], ["O", 0.5913, 0.1171, 0.7096], ["Al", 0.3015, 0.1203, 0.892], ["O", 0.9944, 0.9743, 0.9638], ["Mg", 0.3919, 0.475, 0.7817], ["O", 0.3063, 0.1573, 0.9634], ["O", 0.3297, 0.1667, 0.6415], ["Mg", 0.6828, 0.998, 0.6664], ["Mg", 0.857, 0.8383, 0.6635], ["O", 0.9829, 0.5026, 0.9625], ["O", 0.601, 0.6245, 0.7875], ["O", 0.9531, 0.3185, 0.7978], ["O", 0.1866, 0.6728, 0.904], ["O", 0.4821, 0.8227, 0.9135], ["Mg", 0.9066, 0.9923, 0.8302], ["Mg", 0.7844, 0.0782, 0.7647], ["O", 0.653, 0.8683, 0.7458], ["Al", 0.333, 0.8272, 0.6604], ["O", 0.712, 0.1503, 0.9078], ["O", 0.9232, 0.2263, 0.7391], ["O", 0.4908, 0.8361, 0.6841], ["Al", 0.6371, 0.8006, 0.7823], ["O", 0.6739, 0.338, 0.9648], ["O", 0.8275, 0.1709, 0.9648], ["O", 0.514, 0.3686, 0.6867], ["Mg", 0.481, 0.0825, 0.8435], ["O", 0.5014, 0.9959, 0.6397], ["O", 0.2486, 0.5733, 0.782], ["Mg", 0.1718, 0.9981, 0.6712], ["Al", 0.7347, 0.8183, 0.7188], ["O", 0.3589, 0.0285, 0.8077], ["Al", 0.5784, 0.8461, 0.8395], ["O", 0.3585, 0.8388, 0.7443], ["O", 0.6063, 0.0087, 0.8548], ["Al", 0.8315, 0.8988, 0.9399], ["O", 0.25, 0.2507, 0.8893], ["Mg", 0.1338, 0.8115, 0.8853], ["O", 0.4945, 0.5221, 0.6395], ["Mg", 0.9418, 0.595, 0.834], ["O", 0.3994, 0.3562, 0.8184], ["Al", 0.3091, 0.2519, 0.7358], ["Mg", 0.972, 0.5081, 0.8913], ["O", 0.495, 0.5038, 0.9623], ["Mg", 0.9114, 0.4016, 0.7214], ["O", 0.3247, 0.6632, 0.9639], ["Al", 0.1942, 0.5203, 0.695], ["O", 0.1812, 0.8281, 0.6386], ["O", 0.1972, 0.6736, 0.6819], ["Mg", 0.3588, 0.4241, 0.8584], ["Al", 0.0154, 0.3408, 0.8339], ["O", 0.8325, 0.6554, 0.964], ["O", 0.4746, 0.2297, 0.9086], ["Mg", 0.9985, 0.1623, 0.7068], ["O", 0.177, 0.8448, 0.9649], ["Al", 0.5895, 0.2145, 0.742], ["Mg", 0.5284, 0.6796, 0.9377], ["Mg", 0.0919, 0.3565, 0.7653], ["O", 0.0955, 0.0033, 0.8215], ["Al", 0.441, 0.9328, 0.7113], ["O", 0.6591, 0.3223, 0.6408], ["O", 0.4109, 0.1744, 0.7477], ["Mg", 0.7887, 0.3395, 0.7869], ["Al", 0.4999, 0.5054, 0.7052], ["O", 0.5834, 0.4995, 0.8703], ["Al", 0.8688, 0.198, 0.9283], ["O", 0.7401, 0.3912, 0.7475], ["O", 0.3573, 0.5208, 0.6858], ["O", 0.1733, 0.3409, 0.9624], ["O", 0.0098, 0.3526, 0.9114], ["O", 0.8114, 0.7218, 0.7361], ["Mg", 0.677, 0.9407, 0.8937], ["Al", 0.1621, 0.9902, 0.9507], ["O", 0.1962, 0.4441, 0.8432], ["O", 0.1758, 0.9729, 0.9138], ["Mg", 0.276, 0.6427, 0.8228], ["Mg", 0.7091, 0.4861, 0.6674], ["O", 0.1521, 0.7395, 0.8294], ["Al", 0.8183, 0.4974, 0.9488], ["O", 0.1455, 0.5037, 0.7314], ["O", 0.0125, 0.9936, 0.6404], ["O", 0.7306, 0.8444, 0.855], ["O", 0.5018, 0.821, 0.8035], ["O", 0.0079, 0.8225, 0.6889], ["O", 0.8391, 0.1694, 0.6397], ["Mg", 0.7355, 0.5697, 0.7677], ["Al", 0.3522, 0.6748, 0.8925], ["Mg", 0.3371, 0.3592, 0.9358], ["O", 0.4872, 0.0056, 0.9634], ["O", 0.2032, 0.1932, 0.7018], ["O", 0.1594, 0.3327, 0.6378], ["O", 0.7801, 0.5026, 0.8058], ["Al", 0.1987, 0.9217, 0.8277], ["O", 0.836, 0.6598, 0.6404], ["Al", 0.6191, 0.3719, 0.8877], ["O", 0.6324, 0.6781, 0.6909], ["Mg", 0.1624, 0.4968, 0.9389], ["Mg", 0.7627, 0.2097, 0.8644], ["O", 0.9363, 0.6842, 0.8725], ["Mg", 0.4516, 0.9558, 0.7805], ["Mg", 0.5834, 0.1706, 0.9366], ["O", 0.7771, 0.4525, 0.9114], ["O", 0.3596, 0.69, 0.6379], ["O", 0.3378, 0.9697, 0.685], ["O", 0.3456, 0.5283, 0.9124], ["Mg", 0.4969, 0.1719, 0.6685], ["O", 0.9358, 0.1703, 0.8527], ["O", 0.722, 0.7683, 0.9146], ["Mg", 0.0554, 0.2178, 0.8878], ["O", 0.6643, 0.8277, 0.6403], ["O", 0.6191, 0.2796, 0.855], ["O", 0.827, 0.9672, 0.6937], ["Al", 0.4982, 0.6795, 0.6618], ["O", 0.289, 0.9968, 0.864], ["Mg", 0.3425, 0.8295, 0.9419], ["Al", 0.9496, 0.6993, 0.7189], ["O", 0.6351, 0.1356, 0.773], ["Mg", 0.3214, 0.3295, 0.6635], ["O", 0.9224, 0.4161, 0.853], ["O", 0.4193, 0.7018, 0.8567], ["O", 0.2114, 0.2595, 0.7674], ["O", 0.0299, 0.3505, 0.6864], ["Al", 0.9989, 0.3322, 0.6495], ["O", 0.6828, 0.8447, 0.9648]]}, "definitions": "The barrier for holes is the channel's valence edge less the insulator's, and that for electrons is the insulator's conduction edge less the channel's. By our own rule, the glass's valence edge passes over one filled level for every 20 anions, which in oxides usually puts it 0.2 to 0.7 eV under the highest, and with nitrogen can put it further. Its conduction edge passes over up to as many empty levels that are spread over fewer than ten atoms.", "run_times": ["r²SCAN and HSE06 on the channel's crystal (8 atoms): 8 s on 16 vCPUs (Intel Xeon).", "melt, quench and vibrations of the glass with PET-MAD, 6 runs (132 atoms): 1,480 to 3,333 s each on 4 vCPUs (AMD EPYC, Intel Xeon).", "r²SCAN relaxation of the glass in the DFT code, 6 runs (132 atoms): 103 to 296 s each on 16 vCPUs (AMD EPYC).", "levels of the glass in the DFT code, once with HSE06 and twice with dielectric-dependent PBE0, 6 runs (132 atoms): 271 to 443 s each on 16 vCPUs (AMD EPYC).", "melt and quench of the insulator on the channel with PET-MAD, 10 runs (301 atoms): 919 to 1,281 s each on 16 vCPUs (AMD EPYC, Intel Xeon).", "r²SCAN relaxation of the stack in the DFT code, 10 runs (397 atoms): 138 to 260 s each on 16 vCPUs (AMD EPYC, Intel Xeon)."]}